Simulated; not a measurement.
{"formula": "CuHgH2F6", "space_group": "P2_1/c", "property": "magnetic ordering temperature, exchange couplings and magnons", "method": {"name": "r²SCAN+U (U = 3 eV on Cu) fit to collinear orders' energies, with a classical Monte Carlo", "program": "The DFT code and UppASD 6.0.2", "known_error": "Our tests had too few crystals with such spins to give its error."}, "notes": ["These values belong to the calculated collinear order, which may well not be the real one, and another order would have others.", "The couplings are from the energies of collinear orders, with the relaxed crystal held. 18 runs were made, in cells of up to 40 atoms. The k-meshes have 18 to 36 points.", "The Curie–Weiss temperature is much rougher than an ordering temperature, and can have the wrong sign where couplings compete.", "With the same couplings, quantum spins S would have mean-field and Curie–Weiss temperatures (S + 1)/S times as large as these classical ones.", "With a U the couplings and magnons may still be too strong. Classical spins order too low, which can hide that in the temperature.", "The values leave out spin–orbit coupling.", "The remaining notes are on the crystal's structure and ground state.", "In our tests on five chlorides and bromides, the gap in r²SCAN with a U was up to 1.5 eV too narrow. We have tested no fluoride, whose gap may be several eV too narrow.", "r²SCAN+U can choose the wrong magnetic order, or give one to a crystal that really has none."], "caution": "The crystal's structure or ground state is in some doubt; see the notes after the results.", "values": {"neel_temperature_K": null}, "structure": {"cell": {"a": 5.429, "b": 5.998, "c": 8.766, "beta": 121.92}, "sites": [["Cu", "2a", 0, 0, 0], ["Hg", "2d", 0.5, 0, 0.5], ["H", "4e", 0.0979, 0.1499, 0.7485], ["F", "4e", 0.0183, 0.6624, 0.8915], ["F", "4e", 0.2276, 0.1423, 0.9165], ["F", "4e", 0.3484, 0.5609, 0.7262]], "relaxed_in": "r²SCAN+U (U = 3 eV on Cu)", "starting_structure": "a calculated one from the Alexandria database"}, "ground_state": {"method": "r²SCAN+U", "program": "dft", "energy_above_hull_meV_per_atom": 37, "magnetic_order": "antiferromagnetic", "kind_of_order_is_decided_in_this_method": false}, "notes_on_the_results": {"notes": ["Without a U, this fit gave KCuF₃ five times its measured temperature, so with spins on Cu none of the figures below is given as a value.", "They are fitted to E = −Σ J e·e over pairs of unit vectors, so a positive J favours parallel spins. There are 7 couplings, out to 8.8 Å, which take in those of longer bonds. The fit has no separate term for one bond within that reach, at 8.09 Å, so its coupling is either missing or taken in by others. The fit misses the energies by 0.00 meV per spin, where those energies span 0.35 meV per spin. The spins are Cu 1.0 μB, by the orders' net moments.", "The chief couplings in meV, each with the first atom's number of such neighbours and how their spins lie: Cu–Cu −0.04 (4 at 5.31 Å, opposed), +0.01 (2 at 5.43 Å, parallel), −0.03 (4 at 5.70 Å, opposed), 0.00 (2 at 6.00 Å, parallel), +0.10 (2 at 7.48 Å, parallel), −0.01 (2 at 8.09 Å, parallel), 0.00 (2 at 8.77 Å, parallel).", "All of one atom's couplings add up to: Cu +0.47 meV. In such a sum each counts as positive where it favours this order. In the model, parallel spins lie 0.29 meV per spin above this order, with the structure held.", "In the model this order is stable against every small turn, so no spiral, canting or other order lies lower.", "In a classical Monte Carlo (UppASD) it orders at 1.3 K, against 1.8 K in mean field. The Curie–Weiss temperature is −0.39 K for these classical spins.", "Magnons, by UppASD's linear spin-wave theory without anisotropy: their band is 1.4 meV wide, and long waves travel at 0.62 km/s in the fastest direction and 0.22 in the slowest.", "The remaining notes are on the crystal's structure and ground state.", "The magnetic order is undecided, since the lowest states are too close to rank with confidence."]}, "run_times": {"this_property": ["r²SCAN+U single point, 17 runs (spin-polarised): from 7 s to 50 s (both of those: 40 atoms, 24 k-points) on 16 vCPUs, summing to 5.2 min.", "r²SCAN+U single point (20 atoms, 36 k-points, spin-polarised): 13 s on 4 vCPUs (Intel Xeon).", "UppASD, classical Heisenberg Monte Carlo temperature scan with the model's ground state and spin waves (2 spins and 18 couplings per cell, supercells of some thousands of spins): 16 s on 16 vCPUs (Intel Xeon).", "Together these used 88 vCPU-minutes."]}}